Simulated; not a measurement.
{"formula": "C18H24CuN2O12", "space_group": "P-1", "property": "magnetic ground state among collinear orders", "method": {"name": "r²SCAN+rVV10", "program": "dft", "known_error": "On insulators without a U in our tests, it told rightly whether a magnet has a net moment or is an antiferromagnet in 124 of 135, missed measured ordered moments by 0.4 μB on average, and gave an order to 9 of 22 that really have none. Its competing phases and elements may have used any of our builds. Put on one zero, their energies agreed within 0.13 meV per atom in nine of ten, but about one magnetic run in fifty ended in another state."}, "notes": ["The moments are spins alone, and a site's is that within a sphere whose radius is about 0.4 of its atom's shortest bond.", "A label such as O1 counts that element's sites, in the structure's order.", "r²SCAN binds monovalent Cu in oxides too weakly against divalent Cu and the metal, by about 0.1 eV for each Cu atom in our test against measurement. So it makes Cu₂O unstable against CuO and Cu, though the real one is stable.", "Without a U, the gap in r²SCAN+rVV10 of a compound with moments on an open d shell can be several times too narrow."], "caution": "Some of these results are doubtful; see the notes after them.", "values": {"magnetic_order": "ferromagnetic", "kind_of_order_is_decided_in_this_method": false, "net_moment_μB_per_formula_unit": 1.0, "magnetisation_T": 0.023, "site_moments_μB": {"Cu": 0.7, "O1": 0.05, "O4": 0.05}, "list_of_orders": [{"order": "spins opposed in none of the Cu–Cu pairs at 4.76 Å, none at 9.35 Å and all at 11.65 Å", "energy_meV_per_magnetic_atom": 0.0}, {"order": "parallel spins", "energy_meV_per_magnetic_atom": 0}, {"order": "spins opposed in none of the Cu–Cu pairs at 4.76 Å, all at 9.35 Å and none at 11.65 Å", "energy_meV_per_magnetic_atom": 0.0}, {"order": "spins opposed in none of the Cu–Cu pairs at 4.76 Å, all at 9.35 Å and all at 11.65 Å", "energy_meV_per_magnetic_atom": 0.0}, {"order": "spins opposed in all of the Cu–Cu pairs at 4.76 Å, all at 9.35 Å and none at 11.65 Å", "energy_meV_per_magnetic_atom": 0.5}]}, "structure": {"cell": {"a": 4.758, "b": 9.347, "c": 11.648, "alpha": 75.83, "beta": 83.51, "gamma": 82.66}, "sites": [["N", "2i", 0.3346, 0.1599, 0.5937], ["H", "2i", 0.0549, 0.4651, 0.8541], ["H", "2i", -0.0008, 0.517, 0.6284], ["H", "2i", 0.1013, 0.2793, 0.1453], ["H", "2i", 0.1477, 0.6629, 0.108], ["H", "2i", 0.1762, 0.0846, 0.6239], ["H", "2i", 0.2849, 0.6337, 0.3012], ["H", "2i", 0.3065, 0.6836, 0.6593], ["H", "2i", 0.3328, 0.6299, 0.9104], ["H", "2i", 0.3251, 0.1373, 0.4227], ["H", "2i", 0.3487, 0.1885, 0.7634], ["H", "2i", 0.4065, 0.2004, 0.2174], ["H", "2i", 0.5372, 0.5148, 0.8554], ["Cu", "1a", 0, 0, 0], ["C", "2i", 0.0576, 0.5367, 0.5332], ["C", "2i", 0.0964, 0.0522, 0.2245], ["C", "2i", 0.2642, 0.643, 0.4868], ["C", "2i", 0.2587, 0.1813, 0.1591], ["C", "2i", 0.3644, 0.6799, 0.3663], ["C", "2i", 0.3738, 0.7105, 0.565], ["C", "2i", 0.4141, 0.1765, 0.0391], ["C", "2i", 0.4248, 0.1915, 0.4777], ["C", "2i", 0.4342, 0.2214, 0.6716], ["O", "2i", -0.0096, 0.033, 0.8302], ["O", "2i", 0.0492, 0.0352, 0.3351], ["O", "2i", 0.1153, 0.5704, 0.1658], ["O", "2i", 0.2976, 0.1314, 0.9638], ["O", "2i", 0.3378, 0.5576, 0.8617], ["O", "2i", 0.3448, 0.777, 0.9824]], "relaxed_in": "r²SCAN+rVV10", "starting_structure": "a measured one from the Crystallography Open Database"}, "ground_state": {"method": "r²SCAN+rVV10", "program": "dft", "energy_above_hull_meV_per_atom": 158}, "notes_on_the_results": {"notes": ["By their coarse meshes of k-points, the list's energies can be several meV off.", "The lowest orders that were compared lie within 1 meV per magnetic atom of each other, so in this method the crystal would order only below about 10 K, if at all, unless other pairs of spins couple more strongly.", "Its volume ends 7% smaller than in the measured structure from which it began. The calculation leaves out thermal and zero-point expansion.", "The magnetic order is undecided, since the lowest states are too close to rank with confidence. One of them has opposed spins and no net moment, and the values are for another.", "This is the lowest state found from nine collinear starts. The list's distances and energies, per Cu, are from rougher runs with fewer k-points, on the structure relaxed from parallel spins. With the full k-points, and relaxed only where that promised a gain, the best other state lies within 0.1 meV per Cu of it. The list leaves out further states, from +0.5 up."]}}